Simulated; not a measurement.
{"formula": "YMoN3", "space_group": "P2_1/m", "property": "effective masses", "method": {"name": "r²SCAN without spin–orbit coupling or phonons, as the bare bands' conductivity masses, averaged over each edge's carriers at 300 K", "program": "The DFT code and BoltzTraP2 26.3.1", "known_error": "In our tests against HSE06 with spin–orbit coupling, r²SCAN's mean masses were 8% off for the electrons of 12 semiconductors and 13% off for the holes of nine, which were mostly too light."}, "notes": ["A carrier's mass is the harmonic mean over directions.", "The distance to the next band is the least at one k-point, among the states within 0.1 eV of the edge.", "Coordinates of k are in the reciprocal axes of the conventional cell.", "The remaining notes are on the crystal's structure and ground state.", "The gap in r²SCAN is typically 20 to 30% too narrow, by our tests."], "values": {"electron_mass_mₑ": 0.99, "electron_masses_by_direction_mₑ": {"along b": 0.7, "at 20° from the normal to the bc plane": 0.93, "at 20° from c": 1.9}, "electron_density_of_states_mass_mₑ": 1.0, "effective_density_of_conduction_states_at_300_K_per_cm3": 2.6e+19, "conduction_bottom_at": "Γ", "distance_to_the_next_conduction_band_eV": 0.7, "hole_mass_mₑ": 0.93, "hole_masses_by_direction_mₑ": {"at 9° from c": 0.45, "along b": 1.2, "at 9° from the normal to the bc plane": 5.2}, "hole_density_of_states_mass_mₑ": 2.3, "effective_density_of_valence_states_at_300_K_per_cm3": 8.7e+19, "valence_top_at": "near k = (0.49, 0.27, −0.5)", "distance_to_the_next_valence_band_eV": 0.29}, "structure": {"cell": {"a": 5.565, "b": 3.661, "c": 8.011, "beta": 109.86}, "sites": [["Y", "2e", 0.2186, 0.25, 0.1839], ["Mo", "2e", 0.1603, 0.25, 0.6749], ["N", "2e", 0.0766, 0.25, 0.8789], ["N", "2e", 0.497, 0.25, 0.7317], ["N", "2e", 0.9938, 0.25, 0.3905]], "relaxed_in": "r²SCAN", "starting_structure": "a calculated one from the Alexandria database"}, "ground_state": {"method": "r²SCAN", "program": "dft", "energy_above_hull_meV_per_atom": 17, "magnetic_order": "none"}, "notes_on_the_results": {"notes": ["The remaining notes are on the crystal's structure and ground state.", "The crystal lies 17 meV per atom above another structure of this formula, one from the Materials Project in space group C2/c."]}, "run_times": {"this_property": ["r²SCAN single point with band energies, 2 runs (10 atoms, 60 k-points): 6 s (bands at 1 k-point) and 11 s (bands at 98 k-points) on 4 vCPUs (AMD EPYC).", "r²SCAN single point with band energies, 4 runs (10 atoms, 60 k-points): from 5 s (bands at 248 k-points) to 9 s (bands at 320 k-points) on 16 vCPUs (AMD EPYC), summing to 30 s.", "BoltzTraP2, band interpolation and Boltzmann transport (10 atoms, 3 bands, 606 irreducible k-points): 7 s on 4 vCPUs (AMD EPYC).", "Together these used 9.6 vCPU-minutes."]}}